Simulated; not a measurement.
{"formula": "Ba2ZnSe2F2", "space_group": "P-4m2", "property": "effective masses", "method": {"name": "r²SCAN without spin–orbit coupling or phonons, as the bare bands' conductivity masses, averaged over each edge's carriers at 300 K", "program": "The DFT code and BoltzTraP2 26.3.1", "known_error": "In our tests against HSE06 with spin–orbit coupling, r²SCAN's mean masses were 8% off for the electrons of 12 semiconductors and 13% off for the holes of nine, which were mostly too light."}, "notes": ["A carrier's mass is the harmonic mean over directions.", "The distance to the next band is the least at one k-point, among the states within 0.1 eV of the edge.", "Spin–orbit coupling splits a degenerate valence top, and can make the holes' density-of-states mass lighter.", "Values are capped at 50 mₑ. A heavier mass is only rough, and the interpolation's noise can make it far too light.", "The remaining notes are on the crystal's structure and ground state.", "The gap in r²SCAN is typically 20 to 30% too narrow, by our tests."], "structure": {"cell": {"a": 4.223, "c": 9.198}, "sites": [["Ba", "2g", 0, 0.5, 0.3296], ["Zn", "1a", 0, 0, 0], ["Se", "2g", 0, 0.5, 0.8485], ["F", "1c", 0.5, 0.5, 0.5], ["F", "1d", 0, 0, 0.5]], "relaxed_in": "r²SCAN", "starting_structure": "a calculated one from the Open Quantum Materials Database"}, "values": {"electron_mass_mₑ": 0.34, "electron_masses_by_direction_mₑ": {"in the ab plane": 0.27, "along c": 0.74}, "electron_density_of_states_mass_mₑ": 0.36, "effective_density_of_conduction_states_at_300_K_per_cm3": 5.4e+18, "conduction_bottom_at": "Γ", "distance_to_the_next_conduction_band_eV": 0.68, "hole_mass_mₑ": 1.5, "hole_masses_by_direction_mₑ": {"in the ab plane": 1.0, "along c": "over 50"}, "hole_density_of_states_mass_mₑ": 4.6, "effective_density_of_valence_states_at_300_K_per_cm3": 2.5e+20, "valence_top_at": "Γ", "distance_to_the_next_valence_band_eV": 0.0}, "ground_state": {"method": "r²SCAN", "program": "dft", "energy_above_hull_meV_per_atom": 20, "magnetic_order": "none"}, "notes_on_the_results": {"notes": ["Holes, whose edge lies at Γ: 1.02 mₑ in the ab plane and 130 along c, with a harmonic mean of 1.52. Their density-of-states mass, with all bands and valleys, is 4.64 mₑ. Two bands meet at the edge."]}, "run_times": {"this_property": ["r²SCAN single point with band energies, 5 runs (7 atoms, 64 k-points): from 8 s (bands at 1 k-point) to 26 s (bands at 112 k-points) on 4 vCPUs (AMD EPYC), summing to 81 s.", "r²SCAN single point with band energies, 2 runs (7 atoms, 64 k-points, bands at 320 k-points): 8 to 12 s each on 16 vCPUs (AMD EPYC).", "BoltzTraP2, band interpolation and Boltzmann transport (7 atoms, 4 bands, 474 irreducible k-points): 11 s on 4 vCPUs (AMD EPYC).", "Together these used 11 vCPU-minutes."]}}